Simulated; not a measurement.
{"formula": "Hf3O3N2", "space_group": "Cm", "property": "point defect", "of": {"defect": "C on N's site", "site": ["N", "2a", 0.5637, 0, 0.3606]}, "method": {"name": "r²SCAN supercell at one k-point, searched from several starting structures in PBEsol, relaxed in VASP, given its energies by single points in our DFT code, corrected for its size, and set against HSE06's band edges", "program": "VASP 6.6.1 for the supercells' structures, with our DFT code for their energies, our DFT code for the band edges and the permittivity, and pydefect 0.10.1 for the correction", "known_error": "Twenty-four acceptors' levels were 0.26 eV from measured ones on average, and mostly too deep; formation energies were 0.5 eV off for Schottky and Frenkel pairs, nearly all in halides, and a like calculation of neutral oxygen vacancies was 0.8 eV off. All those tests but the oxygen vacancies' had VASP's energies for the supercells, and not our DFT code's. The cells weren't relaxed again in our DFT code, which would usually change the energies only slightly. A capture's relaxation and emission peak are more sensitive to that."}, "notes": ["No charge more positive than +3 was calculated, though it may reach one, so a level may be missing, and the formation energy too high. Only the nearest neighbours are listed, so longer bonds may be left out. HSE06 often makes so wide a gap too narrow, by a few tenths of an eV or, in the widest, by over 2 eV, so levels may lie further from one edge or both than is given, and one just inside the true gap may be missed. The edges' error also passes into the formation energies of charged states, and of those with a shallow or localised carrier.", "The remaining notes are on the crystal's structure and ground state.", "The gap in r²SCAN is typically 20 to 30% too narrow, by our tests."], "caution": "Some of these results are doubtful; see the notes after them.", "values": {"host_band_gap_eV": 4.55, "stable_charges": [3, 0, -1], "further_charges_may_be_stable": true, "transition_levels": [{"charges": "+3/0", "above_valence_band_eV": 1.39, "below_conduction_band_eV": 3.16}, {"charges": "0/-1", "above_valence_band_eV": 1.49, "below_conduction_band_eV": 3.06}], "formation_energy_with_fermi_level_at_valence_band_top_eV": {"+3": null, "+2": 0.36, "+1": null, "0": 3.02, "-1": 4.51}, "formation_energy_with_fermi_level_in_mid_gap_eV": 2.23, "growth_for_these_energies": {"favours_the_defect": "most", "chemical_potentials_from_elements_at_0_K_eV": {"C": 0.0, "N": -1.55}, "in_equilibrium_with": ["the phases into which the crystal would decompose, in its place", "elemental C", "solid HfO₂ from the Materials Project", "solid Hf₂ON₂ from the Materials Project", "solid Hf₂CN from our own calculations"]}, "unpaired_electrons": {"+3": null, "0": 1, "-1": 0}, "capture_of_a_carrier": {"charge_before": 0, "captures": "electron", "zero_phonon_line_eV": 3.06, "relaxation_energy_eV": 0.72, "mean_phonon_energy_meV": 61, "huang_rhys_factor": null, "classical_barrier_to_nonradiative_capture_eV": null, "emission_peak_if_radiative_eV": 2.34, "emission_width_at_300_K_eV": 0.54}}, "structure": {"cell": {"a": 10.568, "b": 3.988, "c": 10.609, "beta": 90.64}, "sites": [["Hf", "2a", 0, 0, 0], ["Hf", "2a", 0.0063, 0, 0.3844], ["Hf", "2a", 0.055, 0, 0.6908], ["Hf", "2a", 0.6798, 0, 0.1912], ["Hf", "2a", 0.7188, 0, 0.4992], ["Hf", "2a", 0.7263, 0, 0.8844], ["O", "2a", 0.1095, 0, 0.1823], ["O", "2a", 0.5532, 0, 0.0202], ["O", "2a", 0.6149, 0, 0.6883], ["O", "2a", 0.8179, 0, 0.3276], ["O", "2a", 0.9054, 0, 0.8198], ["O", "2a", 0.9073, 0, 0.5551], ["N", "2a", 0.1588, 0, 0.8652], ["N", "2a", 0.1623, 0, 0.5205], ["N", "2a", 0.5637, 0, 0.3606], ["N", "2a", 0.8168, 0, 0.0552]], "relaxed_in": "r²SCAN", "starting_structure": "a calculated one from the Alexandria database"}, "ground_state": {"method": "r²SCAN", "program": "our DFT code", "energy_above_hull_meV_per_atom": 58, "magnetic_order": "none"}, "notes_on_the_results": {"notes": ["Charges from +3 to −1 were calculated, in a supercell of 80 atoms whose images lie 10.6 Å apart. There, at one mean-value k-point, away from Γ, VASP relaxed 19 defect structures with PBEsol, and then, with r²SCAN, the best at each charge that the defect held. A relaxation stops, often at its first step in the second functional, once it is predicted to gain under 4 meV more in the first or 8 meV in the second, and that gain is counted. One that runs out of steps may have up to 50 meV left. The size correction (after Kumagai and Oba) uses a static permittivity of 13 to 22 by axis. Of three sites it is on the one that is lowest at a charge of −1, by 0.05 and 0.50 eV in PBEsol. Its other charges were started only there, and on another site its levels may differ. Of the four sites that N has, only three were calculated.", "Aligned by the mean electrostatic potential, HSE06's valence-band top lies 0.50 eV below r²SCAN's, and its conduction-band bottom 0.33 eV above r²SCAN's, whose gap is 3.72 eV with the supercell's settings. These values leave out spin–orbit coupling, which narrows the ground state's gap by 0.02 eV. Unless it is said below, a deep level stays put while those edges move, so its depth changes by that edge's shift.", "The formation energies and levels are from single points in our DFT code with r²SCAN, at the same k-point, on the structures that VASP relaxed: the perfect cell's and the defect's at charges of +3, +2, +1, 0 and −1, and also as the trapped hole distorts it. The elements' energies are our DFT code's too, as the chemical potentials are. The structures, the spins, the orbitals that decide which states count and the relaxation that follows a capture are VASP's. So are r²SCAN's own gap and band edges above.", "The level (+3/0) takes more than one electron at once, but a charge between may be stable, so a negative U isn't shown.", "At a charge of −1, it has 4 Hf at 2.11 to 2.17 Å, where N had 4 Hf at 2.10 to 2.19 Å. At a charge of 0, with one unpaired electron and 47% of the atoms' spin on one C, it has 4 Hf at 2.17 to 2.29 Å, where N had 4 Hf at 2.10 to 2.19 Å. At a charge of +3, it has 1 N at 1.34 Å and 2 Hf at 2.17 to 2.23 Å, where N had 4 Hf at 2.10 to 2.19 Å (of which 2 Hf are now 2.56 to 2.59 Å away), and lies 0.6 Å off the site, and one N atom has moved 0.9 Å towards the defect's site.", "These energies put the crystal 39 meV per atom above its competing phases of other formulas, so it is taken as level with them, which narrows the chemical potentials' range or fixes them.", "At a charge of 0 the defect can capture an electron from the conduction-band bottom, which frees 3.06 eV. The atoms then move, by 1.9 amu^½ Å in mass-weighted distance, and give 0.72 eV to phonons, so the emission peaks at 2.34 eV. Of that relaxation, 0.25 eV is the correction for the cell's size, mostly for the ions' polarisation beyond it. The motion and its forces are only those within the cell. By the forces that set off that motion, the phonons' mean energy is 61 meV. That makes the band 0.49 eV wide at half its height in the cold, and 0.54 eV at 300 K. The classical barrier to capture and the Huang–Rhys factor are too sensitive to the small forces that were left on the initial structure to be given. Any error in HSE06's gap passes into these energies. Stiff modes rule the phonons' mean energy, so a Huang–Rhys factor made from it would be a lower bound. In our tests in GaN, this method's emission peaks were 0.15 to 0.9 eV too low.", "N₂ and O₂ are taken as no richer than at 1000 K and 1 bar, and all else is at 0 K. With the Fermi level near enough to the valence-band top, or less than 0.04 eV below the conduction-band bottom, its energy is below zero, so it would form until it had pushed the Fermi level back.", "With two or more holes, this defect may have a lower structure than the search found, since the atoms around it can then bond or move in more ways than were tried. So the values that this is likeliest to change aren't given, and the others are for the structures that were found.", "The remaining notes are on the crystal's structure and ground state.", "The crystal lies 58 meV per atom above another structure of this formula, one from our own calculations in space group Cmc2_1."]}, "run_times": {"this_property": ["Our DFT code, r²SCAN single point (16 atoms, 48 k-points): 26 s on 4 vCPUs (Intel Xeon).", "Our DFT code, HSE06 single point with band energies (16 atoms, 24 k-points, bands at 5 k-points): 3.0 min on 16 vCPUs (Intel Xeon).", "Our DFT code, r²SCAN single point with band energies (16 atoms, 96 k-points, bands at 4 k-points): 47 s on 4 vCPUs (Intel Xeon).", "Our DFT code, r²SCAN DFPT Γ-point phonons, permittivity and Born charges with their ground state (16 atoms, 48 k-points, further k-points of its own for the field's response): 94 s on 16 vCPUs (Intel Xeon).", "pydefect, finite-size charge corrections, 29 runs: 2 to 4 s each on 4 vCPUs, summing to 75 s.", "Our DFT code, r²SCAN single point, 7 runs (80 atoms, 1 k-point): from 22 s to 3.5 min (spin-polarised, charged cell) on 4 vCPUs (Intel Xeon), summing to 8.9 min.", "Our DFT code, r²SCAN single point with band energies (16 atoms, 96 k-points, bands at 15 k-points): 40 s on 4 vCPUs (Intel Xeon).", "Its runs, timed or not, include those on the perfect crystal, and any on an element, but not those behind its hull of competing phases."]}}